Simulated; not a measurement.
{"formula": "MnSbS2Br", "space_group": "C2/m", "property": "infrared spectrum", "method": {"name": "r²SCAN+rVV10, from the harmonic vibrations at Γ and the Born charges, with those charges from Berry phases, and with the electronic permittivity in PBEsol+U (U = 3.9 eV on Mn)", "program": "dft", "known_error": "In our tests of r²SCAN on 200 measured infrared and Raman lines of 41 crystals, half of the frequencies were within 1.6% and nine in ten within 7%, soft ones worst, but no intensity was compared with a measurement; none of those tests was on a magnet."}, "notes": ["By symmetry, the optical modes are 8Ag + 4Bg, seen in Raman spectra alone; and 5Au + 10Bu, seen in infrared spectra alone.", "Only a few kinds of bond are examined in naming a mode's motion, so it may also stretch others.", "The magnetic order has less symmetry than the atoms, and the modes are averaged over its domains, so any splitting that it causes is left out.", "The lines are at their harmonic, transverse frequencies. Stability away from Γ wasn't calculated. Intensities are areas, averaged over directions and for a mole of the formula as it's written. A relative one has the largest as 100, and is null where symmetry forbids the line. Brackets give the direction of the field that is absorbed. Only the main shares of the kinetic energy are given.", "The values leave out spin–orbit coupling.", "The remaining notes are on the crystal's structure and ground state.", "Without a U, the gap in r²SCAN+rVV10 of a compound with moments on an open d shell can be several times too narrow.", "r²SCAN+rVV10 can choose the wrong magnetic order, or give one to a crystal that really has none."], "caution": "Some of these results are doubtful; see the notes after them.", "values": {"infrared_active_lines": 15, "strongest_line_cm-1": 145, "its_intensity_km_per_mol": 970, "total_intensity_km_per_mol": 2360, "highest_polar_longitudinal_frequency_cm-1": 335, "lines": [{"frequency_cm-1": 43, "symmetry": "Bg", "relative_intensity": null, "raman_active": true, "kinetic_energy": "Sb 95%"}, {"frequency_cm-1": 53, "symmetry": "Au (∥ b)", "relative_intensity": 8, "raman_active": false, "kinetic_energy": "Br 42%, Sb 36%, Mn 22%"}, {"frequency_cm-1": 60, "symmetry": "Bu (⊥ b)", "relative_intensity": 3, "raman_active": false, "kinetic_energy": "Br 59%, Sb 18%, Mn 18%"}, {"frequency_cm-1": 73, "symmetry": "Bu (⊥ b)", "relative_intensity": 9, "raman_active": false, "kinetic_energy": "Br 49%, Sb 38%"}, {"frequency_cm-1": 74, "symmetry": "Ag", "relative_intensity": null, "raman_active": true, "kinetic_energy": "Br 63%, Sb 29%"}, {"frequency_cm-1": 89, "symmetry": "Au (∥ b)", "relative_intensity": 7, "raman_active": false, "kinetic_energy": "Mn 63%, Sb 20%, S 15%"}, {"frequency_cm-1": 90, "symmetry": "Ag", "relative_intensity": null, "raman_active": true, "kinetic_energy": "Sb 57%, Br 36%"}, {"frequency_cm-1": 102, "symmetry": "Bg", "relative_intensity": null, "raman_active": true, "kinetic_energy": "Br 100%"}, {"frequency_cm-1": 103, "symmetry": "Bu (⊥ b)", "relative_intensity": 1, "raman_active": false, "kinetic_energy": "Mn 59%, Br 17%"}, {"frequency_cm-1": 110, "symmetry": "Ag", "relative_intensity": null, "raman_active": true, "kinetic_energy": "Sb 84%, S 15%"}, {"frequency_cm-1": 128, "symmetry": "Bu (⊥ b)", "relative_intensity": 7, "raman_active": false, "kinetic_energy": "Mn 85%"}, {"frequency_cm-1": 145, "symmetry": "Au (∥ b)", "relative_intensity": 100, "raman_active": false, "kinetic_energy": "S 58%, Mn 37%", "motion": "stretches Mn–S"}, {"frequency_cm-1": 145, "symmetry": "Bu (⊥ b)", "relative_intensity": 47, "raman_active": false, "kinetic_energy": "Mn 53%, S 46%", "motion": "stretches Mn–S"}, {"frequency_cm-1": 148, "symmetry": "Ag", "relative_intensity": null, "raman_active": true, "kinetic_energy": "Br 97%"}, {"frequency_cm-1": 158, "symmetry": "Au (∥ b)", "relative_intensity": 0, "raman_active": false, "kinetic_energy": "Mn 59%, Br 30%"}, {"frequency_cm-1": 182, "symmetry": "Bu (⊥ b)", "relative_intensity": 10, "raman_active": false, "kinetic_energy": "Mn 77%, Br 22%"}, {"frequency_cm-1": 191, "symmetry": "Bg", "relative_intensity": null, "raman_active": true, "kinetic_energy": "S 100%", "motion": "stretches Mn–S"}, {"frequency_cm-1": 197, "symmetry": "Ag", "relative_intensity": null, "raman_active": true, "kinetic_energy": "S 95%", "motion": "stretches Mn–S"}, {"frequency_cm-1": 206, "symmetry": "Bu (⊥ b)", "relative_intensity": 2, "raman_active": false, "kinetic_energy": "Mn 43%, S 35%, Sb 21%"}, {"frequency_cm-1": 225, "symmetry": "Bg", "relative_intensity": null, "raman_active": true, "kinetic_energy": "S 95%", "motion": "stretches Sb–S"}, {"frequency_cm-1": 230, "symmetry": "Au (∥ b)", "relative_intensity": 8, "raman_active": false, "kinetic_energy": "S 95%", "motion": "stretches Sb–S"}, {"frequency_cm-1": 269, "symmetry": "Bu (⊥ b)", "relative_intensity": 13, "raman_active": false, "kinetic_energy": "S 83%", "motion": "stretches Sb–S and Mn–S"}, {"frequency_cm-1": 274, "symmetry": "Ag", "relative_intensity": null, "raman_active": true, "kinetic_energy": "S 96%"}, {"frequency_cm-1": 291, "symmetry": "Bu (⊥ b)", "relative_intensity": 23, "raman_active": false, "kinetic_energy": "S 76%, Mn 17%", "motion": "stretches Mn–S"}, {"frequency_cm-1": 293, "symmetry": "Ag", "relative_intensity": null, "raman_active": true, "kinetic_energy": "S 89%", "motion": "stretches Mn–S and Sb–S"}, {"frequency_cm-1": 311, "symmetry": "Ag", "relative_intensity": null, "raman_active": true, "kinetic_energy": "S 89%", "motion": "stretches Sb–S"}, {"frequency_cm-1": 325, "symmetry": "Bu (⊥ b)", "relative_intensity": 6, "raman_active": false, "kinetic_energy": "S 85%", "motion": "stretches Sb–S"}]}, "structure": {"cell": {"a": 12.559, "b": 3.84, "c": 9.47, "beta": 91.63}, "sites": [["Mn", "2a", 0, 0, 0], ["Mn", "2c", 0, 0, 0.5], ["Sb", "4i", 0.2908, 0, 0.1921], ["S", "4i", 0.0728, 0, 0.7571], ["S", "4i", 0.361, 0, 0.9489], ["Br", "4i", 0.3655, 0, 0.5672]], "relaxed_in": "r²SCAN+rVV10", "starting_structure": "a measured one from the Crystallography Open Database"}, "ground_state": {"method": "r²SCAN+rVV10", "program": "dft", "energy_above_hull_meV_per_atom": 0, "magnetic_order": "antiferromagnetic"}, "notes_on_the_results": {"notes": ["Those differ slightly, which adds to the error of any difference between the runs, and can by itself fail a check.", "HSE06 gave no electronic permittivity. The response to a field didn't converge with the k-points of our usual mesh, and no finer one was run. So PBEsol stood in for HSE06, with a U of 3.9 eV on Mn. In our tests PBEsol+U's value was 8 to 34% above HSE06's in seven magnets, and 81% in one with a narrow gap, so it doesn't compare well with another crystal's in HSE06.", "The Born charges, as means over directions and each element's atoms, are 2.78 for Mn, 4.13 for Sb, −2.57 for S and −1.77 for Br. A line's dipole needn't follow from the mean Born charges, since their principal values run from 1.23 to 4.08 for Mn, from 2.67 to 5.96 for Sb, from −3.83 to −1.51 for S and from −2.07 to −1.42 for Br."]}, "run_times": {"this_property": ["r²SCAN+rVV10 finite-difference Γ-point phonons with their ground state (20 atoms, 48 k-points, spin-polarised): 6.1 min on 16 vCPUs (AMD EPYC).", "r²SCAN+rVV10 single point with Berry-phase polarisation, 31 runs (20 atoms, 60 k-points, spin-polarised): 16 to 81 s each on 16 vCPUs, summing to 18 min.", "HSE06 single point (20 atoms, 12 k-points, spin-polarised): 20 s on 16 vCPUs (AMD EPYC).", "HSE06 DFPT permittivity and Born charges with their ground state (20 atoms, 12 k-points, spin-polarised): 34 min on 32 vCPUs (Intel Xeon).", "PBEsol+U single point (20 atoms, 24 k-points, spin-polarised): 16 s on 4 vCPUs (AMD EPYC).", "PBEsol+U single point (20 atoms, 80 k-points, spin-polarised): 13 s on 16 vCPUs (AMD EPYC).", "PBEsol+U single point with band energies, 2 runs (20 atoms, 80 k-points, spin-polarised): 17 s (bands at 45 k-points) and 37 s (bands at 109 k-points) on 16 vCPUs (AMD EPYC).", "PBEsol+U DFPT permittivity and Born charges with their ground state (20 atoms, 12 k-points, spin-polarised): 94 s on 16 vCPUs (AMD EPYC).", "PBEsol+U DFPT permittivity and Born charges with their ground state (20 atoms, 48 k-points, further k-points of its own for the field's response, spin-polarised): 77 s on 16 vCPUs (AMD EPYC).", "Together these used 26 vCPU-hours."]}}